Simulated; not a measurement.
{"formula": "AgGaSe2", "space_group": "I-42d", "property": "the electronic and static permittivities, Born charges and optical vibrations at Γ", "method": {"name": "the dielectric response, starting from the crystal as relaxed in revPBE+D3", "program": "our DFT code", "as_run": ["Our DFT code calculated the response to a field and the vibrations at Γ by perturbation theory in revPBE+D3, for the relaxed crystal."], "in_general": "Perturbation theory gives the electronic permittivity and, except in most magnets, the Born charges. Where it can't take the ground state's functional, another stands in. Harmonic vibrations give the ions' part. Against measurements, r²SCAN's electronic permittivity was typically 5% off (HSE06's 2%), at worst 31% high or 66% low, and the top frequency 3%. Across 120 crystals, r²SCAN's static permittivity was typically 4% off below 20, and 21% above. Our DFT code gives the electrons' response and force constants. A repeat uses VASP. Our own scripts take slopes where runs give only forces or Berry phases, impose symmetry and sum rules, find the modes, and apply Gonze and Lee's formulas.", "caveats": ["In our tests r²SCAN's ε∞ was 7% above measurement in GaAs, but 29% in Cu₂O, whose band edge has d states."]}, "notes": ["Our DFT code calculated the response to a field and the vibrations at Γ by perturbation theory in revPBE+D3, for the relaxed crystal."], "caution": "Some of these results are doubtful; see the notes after them.", "values": {"electronic_permittivity": null, "static_permittivity": null, "refractive_index": null, "birefringence": null, "lowest_optical_vibration_at_Γ_in_cm⁻¹": null, "highest_vibration_at_Γ_without_the_longitudinal_shift_in_cm⁻¹": null, "highest_vibration_at_Γ_with_the_longitudinal_shift_in_cm⁻¹": null}, "structure": {"cell": {"a": 5.982, "c": 10.872}, "sites": [["Ag", "4a", 0, 0, 0], ["Ga", "4b", 0, 0, 0.5], ["Se", "8d", 0.2782, 0.25, 0.125]], "relaxed_in": "revPBE+D3", "starting_structure": "a measured one from the Crystallography Open Database"}, "notes_on_the_results": {"notes": ["This tool's values are printed only as calculated, and are too unsure to count as results. The response to a field didn't converge with the k-points. Our DFT code puts the error of ε∞ at 2.", "Electronic permittivity ε∞, with the ions held: 9.17 in the plane of a and b and 9.20 along c, with a mean of 9.18. Well below the gap and above the vibrations, the mean gives a refractive index of 3.030, and the birefringence is 0.005, with the higher index for a field along c. In revPBE+D3, whose gaps are usually too narrow, the least direct gap is only 0.47 eV, so the index and the figures that follow from it may be too large. In our tests r²SCAN's ε∞ was 7% above measurement in GaAs, but 29% in Cu₂O, whose band edge has d states.", "Born charges in e, as means over directions: Ag +1.19, Ga +2.69, Se −1.94 (principal values −2.82, −1.72 and −1.28).", "The static permittivity is too unsure to count as a result. A polar vibration, at 11i cm⁻¹, is too near zero to tell whether the crystal would distort, since for such a vibration a real frequency under 20 cm⁻¹ can't be told from an imaginary one. From the electrons and the real vibrations alone, the static permittivity would be 11.6 in the plane of a and b and 11.9 along c, with a mean of 11.7.", "Optical vibrations at Γ, without the longitudinal shift, in cm⁻¹: 11i* (×2), 49*, 54, 76* (×2), 136* (×2), 155*, 155, 158, 167* (×2), 177, 205, 240, 244* (×2), 246*, 250* (×2). Those marked * are infrared-active. The lowest one's kinetic energy is 61% Ag and 34% Se, and the highest one's 54% Se and 46% Ga. With the field that a long polar wave brings, the highest frequency in any direction is 266 cm⁻¹, and that vibration's kinetic energy is 55% Ga and 45% Se."], "on_the_method": {"caveats": ["This tool's values are printed only as calculated, and are too unsure to count as results.", "In revPBE+D3, whose gaps are usually too narrow, the least direct gap is only 0.47 eV, so the index and the figures that follow from it may be too large.", "The static permittivity is too unsure to count as a result. A polar vibration, at 11i cm⁻¹, is too near zero to tell whether the crystal would distort, since for such a vibration a real frequency under 20 cm⁻¹ can't be told from an imaginary one."]}}, "run_times": {"this_calculation": ["Our DFT code, revPBE+D3 DFPT Γ-point phonons, permittivity and Born charges with their ground state (8 atoms, 200 k-points, 800-point k-mesh for the field's response in a reduced basis): 2.6 min on 16 vCPUs (Intel Xeon).", "Our DFT code, revPBE+D3 DFPT permittivity and Born charges with their ground state (8 atoms, 800 k-points, 1,920-point k-mesh for the field's response in a reduced basis): 9.4 min on 32 vCPUs (Intel Xeon).", "Our DFT code, revPBE+D3 DFPT Γ-point phonons with their ground state (8 atoms, 800 k-points): 5.5 min on 16 vCPUs (AMD EPYC).", "Together these used 7.2 vCPU-hours."]}}